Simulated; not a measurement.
{"formula": "Ca3BN3", "space_group": "P4/mmm", "property": "spin–orbit splittings at the band edges", "method": {"name": "r²SCAN with spin–orbit coupling", "program": "dft", "known_error": "In our tests on 11 semiconductors with no atom heavier than tellurium, r²SCAN's split-off energies were typically 5% under the measured ones (in Carrier and Wei, arXiv:cond-mat/0403409), while its gaps are usually too narrow, and its spin splittings have had only one test against measurement (Sakano et al., arXiv:1205.3005)."}, "notes": ["The bands, and so the gap, were made self-consistent with spin–orbit coupling, with no atom moved.", "The crystal has an inversion, which with time reversal keeps every level twofold, so no band's spins are split."], "values": {"r²SCAN_gap_without_the_coupling_eV": 0.88, "r²SCAN_gap_with_the_coupling_eV": 0.87, "valence_top_at": "Z", "conduction_bottom_at": "Γ", "valence_spin_splitting_meV": 0, "valence_spin_splitting_coefficient_α_eV_Å": 0, "conduction_spin_splitting_meV": 0, "conduction_spin_splitting_coefficient_α_eV_Å": 0}, "structure": {"cell": {"a": 3.547, "c": 8.108}, "sites": [["Ca", "1a", 0, 0, 0], ["Ca", "2h", 0.5, 0.5, 0.2771], ["B", "1b", 0, 0, 0.5], ["N", "1c", 0.5, 0.5, 0], ["N", "2g", 0, 0, 0.334]], "relaxed_in": "r²SCAN", "starting_structure": "a measured one from the Crystallography Open Database"}, "ground_state": {"method": "r²SCAN", "program": "dft", "energy_above_hull_meV_per_atom": 0, "magnetic_order": "none"}, "notes_on_the_results": {"notes": ["Without the coupling, neither edge is a threefold level that lies clear of the other bands, so no split-off energy is given.", "The remaining notes are on the crystal's structure and ground state.", "At its size, the gap in r²SCAN is typically 20 to 40% too narrow, by our tests, and can be under half the real one."]}, "run_times": {"this_property": ["r²SCAN+SOC single point with band energies (7 atoms, 144 k-points, with a search for the band edges): 21 s on 16 vCPUs (AMD EPYC)."]}}